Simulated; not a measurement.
{"formula": "Hg2NbF6", "space_group": "P-31m", "property": "orbital make-up of the electronic states", "method": {"name": "r²SCAN+rVV10, with Löwdin's projections of the states", "program": "our DFT code", "known_error": "In our tests on 61 crystals, our DFT code and VASP agreed within 0.05 eV on a centre and 1 point on a share nine times in ten, but another choice of orbitals often changes a share by 10 to 60% of itself, and typically moves a centre by 0.1 eV, or by 0.3 for an early metal's d and 0.7 for a metal's p."}, "notes": ["Our DFT code projects the states on free atoms' orbitals, made orthogonal by Löwdin's method, and our own script averages over energy, so counts and shares are approximate.", "A shell's centre is the mean energy of the middle 80% of its filled states, over all its element's atoms, and its marks are the means around their 10% and 90% points. Its count includes its share of the bonds, so a formally empty shell has one too.", "What a shell has below the lowest energy that is counted, as in the 2s bands of N, O and F, is left out, so its count can be short.", "Energies are from the Fermi level, and states are counted down to −12 eV, or −17 for Hg 5d. A shell may have gaps between its marks, so its centre is a mean and needn't be a level. Weight in a distant band can pull a mark far out, and the centre too.", "Densities of states are of both spins, and are converged to about 5%, except beside narrow peaks and in dips. Those at the Fermi level are averaged over about 0.1 eV, so beside a steep edge they take in its tail.", "These states are calculated without spin–orbit coupling, which would split Hg 5d."], "caution": "Some of these results are doubtful; see the notes after them.", "values": {"filled_shells": {"Hg 5d": {"electrons_per_atom": 10.0, "centre_eV": -5.87, "lower_mark_eV": -6.9, "upper_mark_eV": -4.8}, "Nb 4d": {"electrons_per_atom": 2.2, "centre_eV": -5.97, "lower_mark_eV": -6.9, "upper_mark_eV": -4.9}, "F 2p": {"electrons_per_atom": 5.5, "centre_eV": -4.44, "lower_mark_eV": -6.3, "upper_mark_eV": -3.4}}, "states_at_the_fermi_level_per_eV_per_atom": 0.063, "mean_states_per_eV_per_atom_in_ranges_from_the_fermi_level": {"−1.5 to 0 eV": 0.077, "−0.3 to 0 eV": 0.073, "0 to 0.3 eV": 0.06, "0 to 1.5 eV": 0.045}, "shares_at_the_fermi_level_percent": {"F 2p": 6, "Hg 5d": 3, "Nb 4d": 1, "the rest": 89}, "states_at_the_fermi_level_per_eV_per_atom_of_its_element": {"Hg 5d": 0.009, "Nb 4d": 0.008, "F 2p": 0.006}}, "structure": {"cell": {"a": 4.903, "c": 6.964}, "sites": [["Hg", "2c", "1/3", "2/3", 0], ["Nb", "1b", 0, 0, 0.5], ["F", "6k", 0.313, 0, 0.3379]], "relaxed_in": "r²SCAN+rVV10", "starting_structure": "a calculated one from the Alexandria database"}, "ground_state": {"method": "r²SCAN+rVV10", "program": "our DFT code", "energy_above_hull_meV_per_atom": 25, "magnetic_order": "none"}, "notes_on_the_results": {"notes": ["Within 1.5 eV of the Fermi level the density of states, per eV and atom and averaged over about 0.1 eV, is highest (0.15) at −0.80 eV. It stays above half of that from −0.97 to −0.23 eV. Within 1.5 eV of the Fermi level it is lowest (0.009) at −1.25 eV.", "The rest of the states lies in shells that aren't named, such as most elements' outer s, or in no orbital, as between the atoms. At the Fermi level it is so large that the named shells are a poor description. Most metals' empty p shells aren't projected on, so their neighbours' counts and shares take in part of that weight.", "The remaining notes are on the crystal's structure and ground state.", "The crystal lies 25 meV per atom above another structure of this formula, one from our own calculations in space group C2/m."]}, "run_times": {"this_property": ["Our DFT code, r²SCAN+rVV10 single point with density of states (9 atoms, 405 k-points, 2,560-point k-mesh for the density of states): 16 s on 16 vCPUs (Intel Xeon)."]}}